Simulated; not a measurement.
{"formula": "Nb6Mo5Al", "space_group": "Immm", "property": "plasma frequency and Fermi velocity", "method": {"name": "r²SCAN", "program": "The DFT code and BoltzTraP2 26.3.1", "known_error": "In our tests on 28 metals, its plasma frequencies missed the measured ones by 13% in the median and were mostly too high, most of all in the magnets Fe and FeSn, at 1.7 and 2.6 times the measured."}, "notes": ["BoltzTraP2 interpolated the bands from 454 irreducible k-points. The sums over the Fermi surface are at 300 K, without spin–orbit coupling. The plasma frequency is Drude's, unscreened. All electrons are taken to have one mean free path λ, which isn't calculated. Correlations that make electrons heavier are left out."], "structure": {"cell": {"a": 4.533, "b": 6.477, "c": 13.673}, "sites": [["Nb", "4g", 0, 0.2406, 0], ["Nb", "8l", 0, 0.2534, 0.3313], ["Mo", "2b", 0, 0.5, 0.5], ["Mo", "4i", 0, 0, 0.1687], ["Mo", "4j", 0.5, 0, 0.3402], ["Al", "2c", 0.5, 0.5, 0]], "relaxed_in": "r²SCAN", "starting_structure": "a calculated one from the Alexandria database"}, "values": {"plasma_frequency_eV": 4.45, "rms_fermi_velocity_1e5_m_per_s": 4.66, "resistivity_times_mean_free_path_1e-16_ohm_m2": 12.5, "lowest_plasma_frequency_eV": 4.16, "highest_plasma_frequency_eV": 4.69, "resistivity_times_mean_free_path_along_best_axis_1e-16_ohm_m2": 10.9, "resistivity_times_mean_free_path_along_worst_axis_1e-16_ohm_m2": 14.2}, "ground_state": {"method": "r²SCAN", "program": "dft", "energy_above_hull_meV_per_atom": 24, "magnetic_order": "none"}, "notes_on_the_results": {"notes": ["The plasma frequency is 4.69 eV along b, 4.47 along c and 4.16 along a, with a root mean square of 4.45. On their own k-mesh, these sums have 0.58 states per eV and atom at the Fermi level.", "The resistivity times λ is 10.9 × 10⁻¹⁶ Ω m² along b, 13.0 along c and 14.2 along a, with a harmonic mean of 12.5."]}, "run_times": {"this_property": ["r²SCAN single point with band energies, 5 runs (12 atoms, 240 k-points): from 13 s (bands at 77 k-points) to 22 s (bands at 320 k-points) on 16 vCPUs (AMD EPYC), summing to 90 s.", "BoltzTraP2, band interpolation and Boltzmann transport, 3 runs (12 atoms, 10 bands): from 5 s (77 irreducible k-points) to 7 s (454 irreducible k-points) on 4 vCPUs (AMD EPYC), summing to 18 s.", "Together these used 25 vCPU-minutes."]}}